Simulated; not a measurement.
{"guest": "Pd", "face": "ScSi(010)", "about": "Pd in place of Si, from the face inwards. That bears on whether it gathers at the face of a growing film of ScSi, or is buried in it. The face was cut from the crystal with a = 3.98, b = 9.87, c = 3.66 Å, with Sc outermost.", "method": "Plane-wave PAW DFT in VASP 6.6.1, with its usual datasets at 450 eV. rev-vdW-DF2 made the structures, from the proposals of the learned potential PET-MAD. RPBE, BEEF-vdW and r²SCAN+rVV10 are single points on those, with all lengths scaled to each one's own lattice. The face is an ideal one, in a small cell with no other defect, and energies are electronic unless they say otherwise. The slab is Sc24Si24, 12.5 Å thick with its lowest 16 atoms held, in a cell of 0.58 nm² by 26.1 Å. Its k-mesh is 3×3 for structures and 4×4 shifted for energies, which are extrapolated from a Gaussian smearing of 0.2 eV, and have a dipole correction. The slab's runs have no spin, and each state was tested for a magnet from one start in rev-vdW-DF2. Against rev-vdW-DF2's, lengths are +1.2% in RPBE, +0.1% in BEEF-vdW, +0.2% in r²SCAN+rVV10. The guest is counted from solid Pd, and the atom that it replaces from solid Si, which needn't be in equilibrium with this compound.", "search": "One Si atom was replaced in each of 3 of its planes. At each site, PET-MAD relaxed 32 starts up to 1.5 Å off the site, and DFT the lowest one or two that stayed within 2.4 Å of it and left the other atoms on theirs. Any structure in which whole planes of the film had slid was set aside, even if lower, since these values are for the unfaulted film. The guest may be lower between the atoms, on top of the face, or where a neighbour has filled the site, none of which is sought here, and nor is any barrier.", "known_errors": ["Our check against measurements, mostly quoted ones, had only lone atoms in pure metals, with no halogen and only two on a lattice site. It added the interstitials' zero-point energies. For the deepest H's energy against the enthalpy of solution in the bulk, in 14 cases (H), rev-vdW-DF2 was off by a mean 0.11 eV (24% of their mean size), and by 21% in the changes between them, which met our mark. The first figure is 42% in RPBE, 52% in BEEF-vdW and 23% in r²SCAN+rVV10. For the face's state against the deepest, beside the enthalpy of segregation, in 15 cases (C, S, Si and H), rev-vdW-DF2 was off by a mean 0.29 eV (23% of their mean size), and by 56% in the changes between them, which missed our mark. The first figure is 25% in RPBE, 25% in BEEF-vdW and 30% in r²SCAN+rVV10. Those on a lattice site were off by 0.70 eV (50%) and 0.75 eV (79%), against measurements that we had marked beforehand as weak.", "In random samples, the differences between a case's states and tops moved by a mean 0.01 eV (1% of their mean size) and at most 0.10 eV, in 174 cases, with two more k-points each way in rev-vdW-DF2. Lone atoms' formation energies then moved by a mean 0.01 eV (1% of their mean size) and at most 0.14 eV, in 171 cases. The Bader charges' grid wasn't tested.", "Our DFT code, a second code with its own datasets, differed on the energies between states and tops by a mean 0.02 eV (1% of their mean size) and at most 0.14 eV, in 122 cases, and in r²SCAN+rVV10 by a mean 0.02 eV (1% of their mean size) and at most 0.15 eV, in 122 cases. It didn't repeat the formation energies.", "On lattice sites, a larger slab moved those differences in rev-vdW-DF2 by a mean 0.11 eV (13% of their mean size) and at most 0.53 eV, in 18 cases, and the formation energies by a mean 0.09 eV (5% of their mean size) and at most 0.59 eV, in 20 cases.", "Between the atoms, a larger slab moved those differences in rev-vdW-DF2 by a mean 0.08 eV (4% of their mean size) and at most 0.37 eV, in 9 cases, and the formation energies by a mean 0.05 eV (4% of their mean size) and at most 0.20 eV, in 9 cases.", "With three times the starts, on the same potential, 1 of 119 states and 1 of 15 tops were new or over 0.05 eV lower."], "sites": [{"site_under_the_outermost_atoms_Å": 0.4, "the_guest_lies": "in the site", "formation_energy_eV": {"rev-vdW-DF2": 0.29, "RPBE": 0.18, "BEEF-vdW": 0.35, "r²SCAN+rVV10": 0.28, "range": "0.17 eV, 62% of their mean size", "signs": "agree"}, "energy_over_that_at_5.4_Å_eV": {"rev-vdW-DF2": -0.22, "RPBE": -0.19, "BEEF-vdW": -0.25, "r²SCAN+rVV10": -0.21, "range": "0.06 eV, 28% of their mean size", "signs": "agree"}, "in_rev-vdW-DF2": {"move_off_the_site_Å": 0.04, "height_over_the_clean_face's_outermost_atoms_Å": -0.35, "nearest_neighbours_Å": {"Si": [2.49, 2.49], "Sc": [2.71, 2.71, 2.71, 2.71, 3.02, 3.02]}, "bader_charge_e": -1.73, "largest_move_of_a_film_atom_Å": 0.06, "it_and_its_neighbours_Å": "Pd 0.00 0.00 -0.35; Si 0.00 -1.83 -2.03; Si 0.00 1.83 -2.04; Sc 1.96 1.82 0.05; Sc -1.96 1.82 0.05; Sc 1.96 -1.82 0.05; Sc -1.96 -1.82 0.05; Sc 1.98 0.00 -2.63; Sc -1.98 0.00 -2.63"}}, {"site_under_the_outermost_atoms_Å": 2.1, "the_guest_lies": "in the site", "formation_energy_eV": {"rev-vdW-DF2": 0.35, "RPBE": 0.23, "BEEF-vdW": 0.44, "r²SCAN+rVV10": 0.31, "range": "0.21 eV, 63% of their mean size", "signs": "agree"}, "energy_over_that_at_5.4_Å_eV": {"rev-vdW-DF2": -0.17, "RPBE": -0.14, "BEEF-vdW": -0.16, "r²SCAN+rVV10": -0.17, "range": "0.03 eV, 19% of their mean size", "signs": "agree"}, "in_rev-vdW-DF2": {"move_off_the_site_Å": 0.1, "height_over_the_clean_face's_outermost_atoms_Å": -1.98, "nearest_neighbours_Å": {"Si": [2.49, 2.49], "Sc": [2.77, 2.79, 2.79, 2.79, 2.79, 2.81, 2.81]}, "bader_charge_e": -1.77, "largest_move_of_a_film_atom_Å": 0.07, "it_and_its_neighbours_Å": "Pd 0.00 0.00 -1.98; Si 0.00 -1.88 -0.35; Si 0.00 1.88 -0.35; Sc 0.00 0.00 -4.75; Sc -1.98 1.85 -2.63; Sc 1.98 1.85 -2.63; Sc 1.98 -1.85 -2.63; Sc -1.98 -1.85 -2.63; Sc 1.99 0.00 0.00; Sc -1.99 0.00 0.00"}}, {"site_under_the_outermost_atoms_Å": 5.4, "the_guest_lies": "in the site", "formation_energy_eV": {"rev-vdW-DF2": 0.52, "RPBE": 0.37, "BEEF-vdW": 0.6, "r²SCAN+rVV10": 0.49, "range": "0.23 eV, 46% of their mean size", "signs": "agree"}, "in_rev-vdW-DF2": {"move_off_the_site_Å": 0.03, "height_over_the_clean_face's_outermost_atoms_Å": -5.36, "nearest_neighbours_Å": {"Si": [2.46, 2.46], "Sc": [2.74, 2.77, 2.77, 2.77, 2.77, 2.97, 2.97]}, "bader_charge_e": -1.73, "largest_move_of_a_film_atom_Å": 0.04, "it_and_its_neighbours_Å": "Pd 0.00 0.00 -5.36; Si 0.00 1.84 -6.99; Si 0.00 -1.84 -6.99; Sc 0.00 0.00 -2.63; Sc 1.98 -1.85 -4.79; Sc 1.98 1.85 -4.79; Sc -1.98 -1.85 -4.80; Sc -1.98 1.85 -4.79; Sc -1.99 0.00 -7.57; Sc 1.99 0.00 -7.57"}}], "doubts": ["Some of these results are doubtful; see the notes after them."], "notes_on_the_results": {"doubts": ["The state at 5.4 Å may be a magnet, as its test with spin gave no usable energy."]}, "run_times": ["rev-vdW-DF2 single points on a crystal at several volumes in VASP, 3 runs (1 to 4 atoms): 374 to 665 s each on 16 vCPUs (AMD EPYC).", "RPBE single points on a crystal at several volumes in VASP, 3 runs (1 to 4 atoms): 23 to 237 s each on 16 vCPUs (AMD EPYC).", "BEEF-vdW single points on a crystal at several volumes in VASP, 3 runs (1 to 4 atoms): 225 to 801 s each on 16 vCPUs (AMD EPYC, Intel Xeon).", "r²SCAN+rVV10 single points on a crystal at several volumes in VASP, 3 runs (1 to 4 atoms): 84 to 716 s each on 16 vCPUs (AMD EPYC, Intel Xeon).", "a search with the learned potential PET-MAD, 4 runs (48 atoms): 31 to 39 s each on 16 vCPUs (AMD EPYC).", "rev-vdW-DF2 relaxation of a slab in VASP, with the learned potential PET-MAD choosing the steps, 5 runs (48 atoms): 479 to 656 s each on 16 vCPUs (AMD EPYC, Intel Xeon).", "rev-vdW-DF2 single point on a slab in VASP, with Bader's charges by critic2, 4 runs (48 atoms): 282 to 440 s each on 16 vCPUs (AMD EPYC, Intel Xeon).", "RPBE, BEEF-vdW and r²SCAN+rVV10 single points on a slab in VASP, 4 runs (48 atoms): 854 to 2,370 s each on 16 vCPUs (AMD EPYC, Intel Xeon).", "rev-vdW-DF2 test for spin in VASP, 4 runs (48 atoms): 1,009 to 5,360 s each on 16 vCPUs (AMD EPYC, Intel Xeon)."]}